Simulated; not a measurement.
{"subject": "Segregation of B to the coincidence interface of Mo(110) with Ti-terminated TiN(111)", "series": ["Guests at the coincidence interface of Mo(110) with Ti-terminated TiN(111), in which the guest changes", "B at the interfaces of Mo (bcc), in which the other material or the faces that meet changes"], "method": "Plane-wave PAW r²SCAN, at a cutoff of 510 eV, with no spin–orbit coupling, zero-point energy or entropy. The periodic cell has 175 sites and one guest for every 0.98 nm² of the interface, 7.7 Å from its images. Its size is fixed, and its second interface, whose atoms are held, is 13.5 Å away across the Mo. The learned potential PET-MAD proposed forms at the interface from 104 starts. r²SCAN relaxed 8 of those forms, mostly the likeliest to be lowest. The perfect crystal, in a cell of 128 sites, was searched likewise. The starts had the guest both on sites and in holes, and an atom that it replaces goes to the perfect crystal. A guest beside a vacancy wasn't tried, and a large one may lie lower there. Nor was it tried on the sites of the TiN or inside that, where it may lie lower. Relaxations ran to 0.015 eV/Å, looser than the program's default, on 4 k-points with a Gaussian smearing of 0.25 eV. Each energy is a single point on 24 k-points, at a smearing of 0.15 eV, with a search for lower electronic states, extrapolated to no smearing. In those the program solves a few k-points and interpolates to the rest, which isn't its default, and the search's trials take a coarser mesh. The other cells' meshes are about as dense. The other methods are such single points on r²SCAN's lowest structures, scaled to their own volume of Mo: PBEsol (480 eV, lengths × 0.9932) and RPBE (480 eV, lengths × 1.008). Neighbours are an element's atoms up to 1.25 times as far as its nearest. A segregation energy is a form's energy less that of the guest's lowest form in the perfect crystal, so a negative one means that the interface binds it. Whether the guest would dissolve or precipitate isn't tested.", "known_errors": "In our tests on 6 cases at interfaces, twice the area moved the lowest segregation energy by 0.04 eV on average (8% of the mean size, and at most 0.11 eV), and the change in the work of separation by 0.07 eV on average (8% of the mean size, and at most 0.18 eV). Harder searches on other potentials found a form over 0.05 eV lower, in the bulk or at the interface, in none of 20 random cases, and on the faces in 4 of 20. None of those tests had a compound wire or SiO2. ", "lab_check": "Too few measurements could be compared to pass or fail our segregation energies at interfaces. Against the only one, a loosely measured enthalpy at Al's interface with Al₂O₃, r²SCAN bound the guest too weakly, by 57% of the measured size.", "clean_interface": {"method": "r²SCAN", "surface_cells_of_wire_and_partner": [14, 13], "angle_between_their_shortest_lattice_vectors_deg": 0.8, "wire_strain_percent": 0, "partner_principal_strains_percent": [0.2, -2.7], "wire_thickness_A": 13.5, "partner_thickness_A": 9.7, "wire_atoms_in_a_full_layer": 14, "wire_atoms_added_at_the_interface": 0, "wires_outer_layers": [{"atoms": 14, "spacing_from_the_partners_first_layer_A": 2.35}], "pairs_across_the_interface": {"Mo-N": {"shortest_A": 3.59}, "Mo-Ti": {"shortest_A": 2.71, "within_3.77_A": {"pairs_per_nm2": 51.9, "mean_A": 3.07}}}, "work_of_separation_J_m2": 5.09, "work_of_parting_one_layer_within_the_wire_J_m2": 6.05, "found_by": "learned potentials' searches over translations and the number of the wire's atoms, with the lowest forms relaxed in r²SCAN. The orientation and termination were chosen, and the interface was kept sharp."}, "in_the_perfect_crystal": [{"form": "interstitial", "r²SCAN": {"nearest_site_of_the_clean_cell_A": 1.58, "guest_to_neighbours_A": {"Mo": [1.98, 1.98, 2.2, 2.2, 2.21, 2.21]}, "guest_Voronoi_volume_A3": 9.6, "largest_move_of_the_host_A": 0.41, "guest_Bader_charge_e": -1.09, "guest_Hirshfeld_moment_muB": 0.0}, "PBEsol": {"guest_Hirshfeld_moment_muB": 0.0}, "RPBE": {"guest_Hirshfeld_moment_muB": 0.0}}, {"form": "in place of Mo", "r²SCAN": {"site_without_the_guest": {"neighbours": "14 Mo at a mean 2.91 Å", "Voronoi_volume_A3": 15.6}, "guest_off_that_site_A": 0.5, "guest_to_neighbours_A": {"Mo": [2.45, 2.45, 2.45, 2.46, 2.62, 3.01, 3.02, 3.03, 3.03]}, "guest_Voronoi_volume_A3": 14.9, "largest_move_of_the_host_A": 0.05, "guest_Bader_charge_e": -0.77, "guest_Hirshfeld_moment_muB": 0.0, "above_the_lowest_eV": 0.35}}], "at_the_interface": [{"form": "interstitial, on the plane", "such_places_per_nm2": 1.02, "r²SCAN": {"nearest_site_of_the_clean_cell_A": 1.74, "guest_to_neighbours_A": {"Mo": [2.04, 2.22, 2.22], "Ti": [2.11, 2.13, 2.47]}, "guest_Voronoi_volume_A3": 10.2, "largest_move_of_the_host_A": 0.3, "guest_Bader_charge_e": -1.46, "guest_Hirshfeld_moment_muB": 0.0, "segregation_energy_eV": -1.94}, "PBEsol": {"guest_Hirshfeld_moment_muB": 0.0}, "RPBE": {"guest_Hirshfeld_moment_muB": 0.0}}, {"form": "interstitial, on the plane", "such_places_per_nm2": 1.02, "r²SCAN": {"nearest_site_of_the_clean_cell_A": 1.88, "guest_to_neighbours_A": {"Mo": [2.05, 2.12, 2.23], "Ti": [2.1, 2.11, 2.31]}, "guest_Voronoi_volume_A3": 10.0, "largest_move_of_the_host_A": 0.19, "guest_Bader_charge_e": -1.49, "guest_Hirshfeld_moment_muB": 0.0, "segregation_energy_eV": -1.94}}, {"form": "interstitial, on the plane", "such_places_per_nm2": 1.02, "r²SCAN": {"nearest_site_of_the_clean_cell_A": 1.79, "guest_to_neighbours_A": {"Mo": [2.08, 2.08, 2.22], "Ti": [2.09, 2.11, 2.27]}, "guest_Voronoi_volume_A3": 9.8, "largest_move_of_the_host_A": 0.29, "guest_Bader_charge_e": -1.5, "guest_Hirshfeld_moment_muB": 0.0, "segregation_energy_eV": -1.88}}, {"form": "interstitial, 0.2 Å from the plane", "such_places_per_nm2": 1.02, "r²SCAN": {"nearest_site_of_the_clean_cell_A": 1.64, "guest_to_neighbours_A": {"Mo": [2.04, 2.2, 2.29], "Ti": [2.1, 2.16, 2.57]}, "guest_Voronoi_volume_A3": 10.3, "largest_move_of_the_host_A": 0.4, "guest_Bader_charge_e": -1.43, "guest_Hirshfeld_moment_muB": 0.0, "segregation_energy_eV": -1.86}}, {"form": "interstitial, on the plane", "such_places_per_nm2": 1.02, "r²SCAN": {"nearest_site_of_the_clean_cell_A": 1.68, "guest_to_neighbours_A": {"Mo": [2.05, 2.11, 2.2], "Ti": [2.07, 2.13, 2.26]}, "guest_Voronoi_volume_A3": 9.8, "largest_move_of_the_host_A": 0.38, "guest_Bader_charge_e": -1.49, "guest_Hirshfeld_moment_muB": 0.0, "segregation_energy_eV": -1.77}}, {"form": "interstitial, 0.2 Å from the plane", "such_places_per_nm2": 1.02, "r²SCAN": {"nearest_site_of_the_clean_cell_A": 1.58, "guest_to_neighbours_A": {"Mo": [2.04, 2.19, 2.35, 2.46], "Ti": [2.09, 2.19], "N": [2.81, 3.33, 3.34]}, "guest_Voronoi_volume_A3": 10.4, "largest_move_of_the_host_A": 0.48, "guest_Bader_charge_e": -1.41, "guest_Hirshfeld_moment_muB": 0.0, "segregation_energy_eV": -1.68}}], "lowest_form": {"segregation_energy_eV": {"r²SCAN": -1.94, "PBEsol": -1.87, "RPBE": -1.73}, "agreement": "The methods agree on the sign. In r²SCAN, PBEsol and RPBE the interface binds the guest. They span 0.21 eV, or 11% of the largest."}, "cohesion": {"method": "The cell is parted between its two materials by 13 Å of vacuum, with a dipole correction, and relaxed. The change in the work of separation is the guest's energy on the faces less that in its lowest form at the interface (Rice and Wang's measure), so a positive one strengthens it and a negative one embrittles it. This is ideal brittle parting, with no plasticity, and it matters only as far as the guest gathers there. r²SCAN relaxed 3 of the potential's forms on the faces. The two materials stay joined at the cell's second interface.", "lab_check": "This sort missed its lab check, of the sign of a guest's effect on adhesion. With the guest in the lowest form that counted on either face, r²SCAN (in some cases r²SCAN+rVV10) had the right sign in 12 of 13 cases where it lowers a measured adhesion, and in 6 of 11 where it raises one (3 of 11 before we found values on oxides' faces unsound, and stopped counting them). With the guest kept on the wire's face those were 9 of 13 and 9 of 11. Most of the measurements are loose, and a bare face can be far more reactive than a real one.", "doubts": ["Some of these results are doubtful; see the notes after them."], "with_the_guest_on_the_face_of_the_wire": {"form": "added, 1.3 Å beyond the outermost plane of the face of Mo", "r²SCAN": {"guest_to_neighbours_A": {"Mo": [2.08, 2.08, 2.42, 2.42]}, "largest_move_of_the_host_A": 0.15, "guest_Bader_charge_e": -0.75, "guest_Hirshfeld_moment_muB": 0.0, "change_in_work_function_eV": 0.2, "segregation_energy_eV": -1.77}, "PBEsol": {"guest_Hirshfeld_moment_muB": 0.0}, "RPBE": {"guest_Hirshfeld_moment_muB": 0.0}, "change_in_work_of_separation_eV_per_guest": {"r²SCAN": 0.17, "PBEsol": 0.24, "RPBE": 0.2}, "at_this_coverage": {"r²SCAN": {"J_m2": 0.03, "percent_of_the_clean_work": 0.5}}, "agreement": "The methods agree on the sign. In r²SCAN, PBEsol and RPBE it raises the work of separation of the interface. They span 0.07 eV, or 29% of the largest."}, "with_the_guest_on_the_face_of_the_other_material": {"form": "added, 1.4 Å beyond the outermost plane of the face of TiN", "r²SCAN": {"guest_to_neighbours_A": {"Ti": [2.13, 2.14, 2.14]}, "largest_move_of_the_host_A": 0.05, "guest_Bader_charge_e": -1.34, "guest_Hirshfeld_moment_muB": 0.12, "change_in_work_function_eV": 0.17, "segregation_energy_eV": -1.08}, "PBEsol": {"guest_Hirshfeld_moment_muB": 0.03}, "RPBE": {"guest_Hirshfeld_moment_muB": 0.06}, "change_in_work_of_separation_eV_per_guest": {"r²SCAN": 0.86, "PBEsol": 0.86, "RPBE": 0.79}, "at_this_coverage": {"r²SCAN": {"J_m2": 0.14, "percent_of_the_clean_work": 2.8}}, "agreement": "The methods agree on the sign. In r²SCAN, PBEsol and RPBE it raises the work of this parting, which isn't the easiest. They span 0.07 eV, or 8% of the largest."}, "notes_on_the_results": {"doubts": ["In r²SCAN, PBEsol and RPBE, on the faces, the cell without the guest is magnetic, and the guest can change its moments."]}}, "structure": {"about": "The lowest form at the interface, relaxed in r²SCAN, in Å, from the guest outwards. The interface is normal to z.", "cell": [[7.276, 2.573, 0.0], [-1.819, 12.863, 0.0], [1.408, 1.398, 23.122]], "atoms": "B 0.00 0.00 0.00; Mo 1.21 1.07 -1.24; Ti -1.49 -0.39 1.44; Ti 1.54 -0.35 1.43; Mo -0.84 -1.73 -1.10; Mo -1.65 0.97 -1.12; Ti -0.11 2.12 1.26; Mo 1.88 -1.65 -1.03; N 0.07 -1.21 2.57; Ti 0.20 -2.90 1.33; N 1.43 1.37 2.52; N -1.53 1.36 2.52; Mo 0.16 -0.36 -3.35; Mo 0.25 3.55 -1.08; Ti -0.01 0.51 3.75; Ti 2.85 2.21 1.33; Mo -3.46 -1.63 -1.07; Ti -3.05 2.22 1.30; Mo -0.72 2.23 -3.31; N -2.93 -1.22 2.55; N 3.05 -1.20 2.52; Mo -2.55 -0.36 -3.32; Ti -2.76 -2.92 1.33; Mo 0.08 -4.27 -1.04; Mo 2.88 -0.37 -3.32; Mo -2.49 3.52 -1.04; Ti 3.15 -2.90 1.31; Ti -1.39 -2.07 3.74; Mo 1.05 -2.94 -3.26; Mo 2.03 2.26 -3.36; Ti 1.58 -2.07 3.74; N -0.11 3.92 2.48; N -1.29 -3.76 2.49; Mo -1.68 -2.96 -3.30; Mo 2.97 3.56 -1.08; Ti -2.97 0.51 3.72; Ti 2.95 0.51 3.74; N 1.65 -3.75 2.49; Ti 1.37 3.08 3.69; Ti -1.55 3.07 3.68; Ti 1.32 4.79 1.29; Mo -2.66 -4.28 -1.05; Mo 2.82 -4.25 -1.03; Ti -1.57 4.79 1.30; N -1.46 -0.35 4.99; N 1.49 -0.35 4.99; Mo -3.46 2.24 -3.28; N 2.81 3.93 2.50; N -0.06 2.23 4.97; N -3.03 3.94 2.49; Mo 1.07 0.92 -5.53; Ti -1.19 -5.48 1.30; N 0.12 -2.92 4.97; Mo 3.77 -2.94 -3.24; Mo -0.75 -1.66 -5.51; Mo -1.66 0.93 -5.52; Ti 1.72 -5.48 1.30; Mo 1.08 4.80 -3.27; Ti 0.17 -4.63 3.70; Mo -1.65 4.79 -3.25; Mo 1.98 -1.66 -5.50; N 2.87 2.23 4.98; Mo -0.74 6.06 -1.02; N -2.99 2.23 4.97; Ti 0.04 -1.22 6.23; N -2.84 -2.93 4.98; Mo -0.76 -5.52 -3.25; Mo 2.03 6.08 -1.03; N 3.07 -2.92 4.96; Mo 0.16 3.50 -5.51; Ti 1.44 1.36 6.23; Ti -2.76 -4.63 3.71; Ti -1.49 1.36 6.23; Ti 3.11 -4.62 3.70; Mo 1.97 -5.51 -3.24; Mo -3.47 -1.66 -5.53; Ti -0.14 5.66 3.69; N 0.23 -6.34 2.49; Mo 0.16 -4.23 -5.49; Ti -2.90 -1.22 6.23; Mo -2.57 3.50 -5.49; Ti 2.98 -1.22 6.22; N 1.36 4.80 4.96; N -1.56 4.80 4.95; Mo -1.69 -6.82 -1.03; N 1.33 6.52 2.49; Mo 2.89 3.50 -5.52; Mo -4.39 4.78 -3.24; Ti 2.79 5.65 3.69; N -2.69 -6.33 2.49; Ti -0.07 3.94 6.22; Mo -2.57 -4.23 -5.50; Ti -1.34 -3.79 6.22; Ti -3.06 5.66 3.70; N -0.04 0.49 7.44; Ti 1.61 -3.78 6.22; Mo 2.88 -4.23 -5.48; N -1.26 -5.50 4.96; N 1.67 -5.49 4.95; Mo 0.16 -0.38 -7.74; N -1.43 -2.08 7.44; N 1.53 -2.07 7.43; Ti 2.86 3.94 6.22; Ti -3.00 3.95 6.22; N 2.89 0.49 7.44; Ti 2.80 7.38 1.30; N -2.97 0.50 7.43; Mo -0.76 2.20 -7.74; N 1.39 3.08 7.43; Mo -2.57 -0.38 -7.75; N -1.53 3.09 7.42; Mo -0.76 6.07 -5.48; Mo 2.88 -0.38 -7.74; Mo 1.97 2.19 -7.75; Mo 1.06 -2.95 -7.72; Mo 1.98 6.07 -5.48; Mo -1.67 -2.95 -7.73; Ti 4.56 -3.78 6.22; Ti 1.40 -0.35 8.61; N 0.18 -4.63 7.42; Ti -1.54 -0.35 8.62; Mo -3.49 2.20 -7.74; Mo -1.67 -6.80 -5.47; Ti 0.23 -6.35 6.22; Ti -0.10 2.22 8.62; N 4.49 -2.07 7.43; Ti 0.06 -2.91 8.59; Ti 1.35 6.52 6.22; Mo 1.05 4.77 -7.73; Mo -1.68 4.77 -7.72; N 3.13 -4.63 7.42; N 2.78 7.37 4.95; N -0.10 5.67 7.42; Ti 2.81 2.22 8.62; Ti -2.99 2.23 8.62; Mo -0.76 -5.53 -7.71; Ti 3.04 -2.90 8.59; Ti 4.36 -0.35 8.60; Mo 1.97 -5.53 -7.71; N 2.83 5.66 7.42; N -3.03 5.67 7.42; Ti 1.39 4.81 8.62; Ti -1.52 4.81 8.62; Mo 1.06 0.90 -9.97; Mo -4.40 4.76 -7.71; Mo -3.49 -5.53 -7.72; Mo -0.74 -1.67 -9.96; Mo -1.67 0.90 -9.97; Ti -1.26 -5.47 8.60; Mo 1.99 -1.68 -9.94; Ti 1.71 -5.47 8.60; Mo 0.13 3.47 -9.96; Mo -3.48 -1.67 -9.96; Mo 0.16 -4.25 -9.91; Mo -2.60 3.46 -9.95; Mo -4.41 0.90 -9.97; Mo -1.14 1.02 10.95; Mo -0.20 -1.54 10.97; Mo -2.56 -4.25 -9.93; Mo 1.61 1.03 10.96; Mo 2.87 -4.25 -9.91; Mo 2.52 -1.55 10.96; Mo 0.61 3.56 10.94; Mo -0.78 6.04 -9.93; Ti 2.84 7.39 8.61; Mo -2.15 3.55 10.95; Mo 0.67 -4.15 10.97; Mo 1.95 6.04 -9.94; Mo 4.35 1.04 10.97; Mo -2.04 -4.14 10.96; Mo 3.37 3.58 10.94; Mo -1.68 -6.82 -9.92; Mo 3.36 -4.17 10.99; Mo -0.35 6.10 10.98; Mo 2.37 6.11 10.96; Mo -1.24 -6.76 11.00"}, "run_times": ["relaxations with the learned potential PET-MAD, which propose the guest's sites, 3 runs (128 to 175 atoms): 59 to 615 s each on 16 vCPUs (AMD EPYC).", "r²SCAN relaxation, 14 runs (128 to 176 atoms): 151 to 910 s each on 8 vCPUs (AMD EPYC, Intel Xeon).", "r²SCAN single point, with a search for lower electronic states, in the DFT code, 13 runs (128 to 176 atoms): 33 to 97 s each on one H200.", "PBEsol stresses of the perfect crystal, for its lattice, in the DFT code (1 atoms): 5 s on 16 vCPUs (AMD EPYC).", "PBEsol single point, with a search for lower electronic states, in the DFT code, 4 runs (129 to 176 atoms): 29 to 77 s each on one H200.", "PBEsol single point, with a search for lower electronic states, in the DFT code (128 atoms): 269 s on 16 vCPUs (AMD EPYC).", "RPBE stresses of the perfect crystal, for its lattice, in the DFT code (1 atoms): 4 s on 16 vCPUs (AMD EPYC).", "RPBE single point, with a search for lower electronic states, in the DFT code, 5 runs (129 to 176 atoms): 17 to 99 s each on one H200.", "RPBE single point, with a search for lower electronic states, in the DFT code (128 atoms): 164 s on 16 vCPUs (AMD EPYC).", "PBEsol single point, with a search for lower electronic states, in the DFT code, 2 runs (175 atoms): 31 to 40 s each on one H100.", "RPBE single point, with a search for lower electronic states, in the DFT code (175 atoms): 31 s on one H100.", "r²SCAN relaxation, 5 runs (175 to 176 atoms): 32 to 49 s each on one H200."]}